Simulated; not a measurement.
{"formula": "C16H16BrNO", "space_group": "P2_1", "property": "orbital make-up of the electronic states", "method": {"name": "r²SCAN+rVV10, with Löwdin's projections of the states", "program": "our DFT code", "known_error": "In our tests on 61 crystals, our DFT code and VASP agreed within 0.05 eV on a centre and 1 point on a share nine times in ten, but another choice of orbitals often changes a share by 10 to 60% of itself, and typically moves a centre by 0.1 eV, or by 0.3 for an early metal's d and 0.7 for a metal's p."}, "notes": ["Our DFT code projects the states on free atoms' orbitals, made orthogonal by Löwdin's method, and our own script averages over energy, so counts and shares are approximate.", "A shell's centre is the mean energy of the middle 80% of its filled states, over all its element's atoms, and its marks are the means around their 10% and 90% points. Its count includes its share of the bonds, so a formally empty shell has one too.", "Energies are from the valence-band top, and states are counted down to −12 eV. A shell may have gaps between its marks, so its centre is a mean and needn't be a level. Weight in a distant band can pull a mark far out, and the centre too.", "The shares of the highest filled and the lowest empty state are means over any states that are degenerate with them. Those within 0.3 eV can differ, since a flatter band nearby can outweigh that state.", "The rest of the states lies in shells that aren't named, such as most elements' outer s, or in no orbital, as between the atoms.", "These states are calculated without spin–orbit coupling, which would split Br 4p.", "The remaining notes are on the crystal's structure and ground state.", "In a crystal of molecules, the gap in r²SCAN+rVV10 was typically 35 to 45% narrower than by G₀W₀ in our tests."], "caution": "Some of these results are doubtful; see the notes after them.", "structure": {"cell": {"a": 6.682, "b": 9.632, "c": 10.451, "beta": 93.75}, "sites": [["C", "2a", 0.0222, 0, 0.3292], ["C", "2a", 0.0198, 0.9652, 0.03], ["C", "2a", 0.079, 0.1389, 0.3442], ["C", "2a", 0.1185, 0.9011, 0.409], ["C", "2a", 0.1494, 0.5204, 0.8962], ["C", "2a", 0.1526, 0.4572, 0.7615], ["C", "2a", 0.2262, 0.1774, 0.4377], ["C", "2a", 0.2656, 0.9394, 0.5027], ["C", "2a", 0.3193, 0.0782, 0.5178], ["C", "2a", 0.3209, 0.0456, 0.9233], ["C", "2a", 0.3347, 0.5313, 0.2123], ["C", "2a", 0.349, 0.4973, 0.7036], ["C", "2a", 0.3876, 0.9176, 0.8793], ["C", "2a", 0.398, 0.6592, 0.1686], ["C", "2a", 0.4306, 0.1654, 0.8989], ["C", "2a", 0.4399, 0.4109, 0.1882], ["H", "2a", 0.0061, 0.219, 0.2846], ["H", "2a", 0.0748, 0.793, 0.3994], ["H", "2a", 0.1082, 0.1637, 0.005], ["H", "2a", 0.1454, 0.6334, 0.8915], ["H", "2a", 0.1474, 0.3441, 0.7712], ["H", "2a", 0.2659, 0.2861, 0.4489], ["H", "2a", 0.2892, 0.4919, 0.9501], ["H", "2a", 0.3055, 0.8244, 0.8983], ["H", "2a", 0.3372, 0.8607, 0.5643], ["H", "2a", 0.3131, 0.7524, 0.1857], ["H", "2a", 0.3579, 0.6099, 0.6915], ["H", "2a", 0.3587, 0.4508, 0.6092], ["H", "2a", 0.381, 0.2644, 0.9347], ["H", "2a", 0.3883, 0.3114, 0.2216], ["H", "2a", 0.4331, 0.109, 0.5908], ["H", "2a", 0.4797, 0.4643, 0.7646], ["O", "2a", 0.0369, 0.8399, 0.0085], ["N", "2a", 0.15, 0.063, 0.9922], ["Br", "2a", 0.1029, 0.5217, 0.3077]], "relaxed_in": "r²SCAN+rVV10", "starting_structure": "a measured one from the Crystallography Open Database"}, "values": {"filled_shells": {"C 2p": {"electrons_per_atom": 2.8, "centre_eV": -4.63, "lower_mark_eV": -9.1, "upper_mark_eV": -1.0}, "H 1s": {"electrons_per_atom": 0.7, "centre_eV": -5.46, "lower_mark_eV": -9.7, "upper_mark_eV": -2.7}, "O 2p": {"electrons_per_atom": 4.7, "centre_eV": -3.3, "lower_mark_eV": -7.0, "upper_mark_eV": -0.8}, "N 2p": {"electrons_per_atom": 3.7, "centre_eV": -6.02, "lower_mark_eV": -10.5, "upper_mark_eV": -0.9}, "Br 4p": {"electrons_per_atom": 5.0, "centre_eV": -2.36, "lower_mark_eV": -5.5, "upper_mark_eV": -1.0}}, "shares_within_0.3_eV_of_the_valence_band_top_percent": {"C 2p": 57, "Br 4p": 19, "N 2p": 16, "O 2p": 8, "the rest": 1}, "shares_within_0.3_eV_of_the_conduction_band_bottom_percent": {"C 2p": 82, "O 2p": 7, "H 1s": 2, "Br 4p": 1, "N 2p": 1, "the rest": 7}, "shares_of_the_highest_filled_state_percent": {"C 2p": 58, "Br 4p": 18, "N 2p": 15, "O 2p": 7, "the rest": 1}, "shares_of_the_lowest_empty_state_percent": {"C 2p": 80, "O 2p": 8, "H 1s": 3, "Br 4p": 2, "the rest": 7}}, "ground_state": {"method": "r²SCAN+rVV10", "program": "our DFT code", "energy_above_hull_meV_per_atom": 180, "magnetic_order": "none"}, "notes_on_the_results": {"notes": ["What a shell has below the lowest energy that is counted, as in the 2s bands of N, O and F, is left out, so its count can be short. That limit may run through a band here, so the marks and centres of N 2p may depend on it."]}, "run_times": {"this_property": ["Our DFT code, r²SCAN+rVV10 single point with density of states (70 atoms, 36 k-points, 324-point k-mesh for the density of states): 5.7 min on 16 vCPUs (AMD EPYC)."]}}